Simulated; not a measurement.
{"formula": "Cs3Rb2KI6", "space_group": "C2/m", "property": "refractive index and optical absorption", "method": {"name": "r²SCAN with spin–orbit coupling, by independent particles, with the shift that would give HSE06's gap without the coupling, and without excitons, local fields or phonons", "program": "dft", "known_error": "In our tests it missed 15 measured gaps of compounds of Tl, Pb or Bi by 0.4 eV on average, mostly too low, and eight refractive indices were 4% too high."}, "notes": ["Each transition is smeared by 0.1 eV, which limits how well an onset is placed.", "The onsets rest on HSE06's gap, which is too narrow in such halides, and leave out excitons, which lower a real edge and so take back part of that error. In our tests on five, that gap lay from 1.5 eV under the measured edge of absorption to 0.3 above it.", "The remaining notes are on the crystal's structure and ground state.", "The gap of a halide in r²SCAN+rVV10 is typically 25 to 35% too narrow, by our tests.", "With spin–orbit coupling a gap in r²SCAN+rVV10 is usually too narrow, so it needn't be nearer the real one than the gap without."], "values": {"refractive_index_at_long_wavelengths": 1.71, "electronic_permittivity": 2.91, "refractive_index_at_589_nm": 1.74, "birefringence_at_long_wavelengths": 0.003, "birefringence_at_589_nm": 0.004, "abbe_number": 26, "onset_of_direct_absorption_at_1_per_μm_eV": 4.7, "onset_above_band_gap_eV": 0.08, "onset_of_direct_absorption_at_10_per_μm_eV": 5.28, "direct_absorption_at_589_nm_per_μm": 0, "efficiency_of_an_ideal_solar_cell_0.5_μm_thick_by_direct_absorption_percent": 0.0}, "structure": {"cell": {"a": 22.972, "b": 5.241, "c": 10.556, "beta": 103.82}, "sites": [["Cs", "2a", 0, 0, 0], ["Cs", "4i", 0.3319, 0, 0.6651], ["Rb", "4i", 0.3346, 0, 0.1678], ["K", "2c", 0, 0, 0.5], ["I", "4i", 0.1597, 0, 0.5898], ["I", "4i", 0.1704, 0, 0.0754], ["I", "4i", 0.498, 0, 0.2667]], "relaxed_in": "r²SCAN+rVV10", "starting_structure": "a calculated one from the Alexandria database"}, "ground_state": {"method": "r²SCAN+rVV10", "program": "dft", "energy_above_hull_meV_per_atom": 25, "magnetic_order": "none"}, "notes_on_the_results": {"notes": ["Every transition is moved up by 0.40 eV, which without the coupling would make the least direct gap 4.93 eV, as in HSE06. The coupling narrows r²SCAN's least direct gap by 0.31 eV, to 4.23 eV, which the shift makes 4.63 eV. It narrows r²SCAN's band gap by 0.31 eV, and the same change turns the 4.93 eV in HSE06 into 4.63 eV.", "The polarisations' onsets lie close together: their spread, from where one reaches 1 per μm to where all do, is 0.01 eV.", "Up to 12 eV, the mean ε₂, smoothed by 0.1 eV, has peaks of 3.8 at 7.1 eV and 4.4 at 8.3 eV.", "Without the coupling, by the same functional and shift, absorption would reach 1 per μm at 4.98 eV, which is 0.05 eV above its band gap of 4.93 eV; the index at 589 nm would be 1.74; the Abbe number would be 27.0; a film's efficiency would be 0.0%."]}, "run_times": {"this_property": ["r²SCAN single point (12 atoms, 25 k-points): 16 s on 4 vCPUs (Intel Xeon).", "r²SCAN single point (12 atoms, 80 k-points): 13 s on 16 vCPUs (Intel Xeon).", "r²SCAN single point with band energies (12 atoms, 25 k-points, bands at 49 k-points): 14 s on 16 vCPUs (Intel Xeon).", "r²SCAN single point with band energies (12 atoms, 25 k-points, bands at 5 k-points): 17 s on 4 vCPUs (Intel Xeon).", "HSE06 single point with band energies (12 atoms, 10 k-points, bands at 5 k-points): 26 s on 16 vCPUs (Intel Xeon).", "r²SCAN+SOC single point with band energies (12 atoms, 25 k-points, with a search for the band edges over many further k-points): 50 s on 16 vCPUs (Intel Xeon).", "r²SCAN+SOC single point with independent-particle optics (12 atoms, 36 k-points, 288-point k-mesh for the optics, 356 bands): 4.2 min on 16 vCPUs (AMD EPYC).", "r²SCAN single point with independent-particle optics (12 atoms, 36 k-points, 288-point k-mesh for the optics, 178 bands): 46 s on 16 vCPUs (AMD EPYC).", "r²SCAN single point with independent-particle optics (12 atoms, 36 k-points, 178 bands, k·p interpolation between the k-points): 2.4 min on 4 vCPUs (Intel Xeon).", "Together these used 2.0 vCPU-hours."]}}